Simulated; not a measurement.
{"formula": "ZnCo2O4", "space_group": "Fd-3m", "property": "dielectric response", "method": {"name": "r²SCAN+U (U = 2.3 eV on Co) perturbation theory, at 0 K", "program": "dft", "known_error": "In our tests against measurements, in r²SCAN without a U, electronic permittivities over 5, in transition metals' compounds, were typically 16% too high (12 crystals), and static ones under 20 in those compounds were 13% off (10, mostly measured at room temperature)."}, "notes": ["The indices and the reflectance, at normal incidence, hold well below the gap and above the vibrations, and the polarisability is by Clausius and Mossotti's relation.", "Tensors have x along a and y in the plane of a and b, and a Born tensor is that of the atom at its site's listed position, with a row for each direction of the field.", "The listed frequencies are harmonic, at Γ and transverse, with each degenerate set given once. Stability away from Γ wasn't calculated.", "The remaining notes are on the crystal's structure and ground state.", "In a compound of low-spin Fe, Co or Ni without moments, the gap in r²SCAN+U can be too wide as well as too narrow."], "caution": "Some of these results are doubtful; see the notes after them.", "structure": {"origin_choice": 2, "cell": {"a": 8.068}, "sites": [["Zn", "8a", 0.125, 0.125, 0.125], ["Co", "16d", 0.5, 0.5, 0.5], ["O", "32e", 0.2638, 0.2638, 0.2638]], "relaxed_in": "r²SCAN+U (U = 2.3 eV on Co)", "starting_structure": "a guess, made by putting other elements into another crystal's structure, and relaxing or resizing it with learned potentials"}, "values": {"static_permittivity": 8.93, "electronic_permittivity": 5.9, "ionic_permittivity": 3.03, "refractive_index": 2.43, "principal_refractive_indices": [2.428, 2.428, 2.428], "birefringence": 0.0, "reflectance_below_the_gap": 0.174, "electronic_polarisability_Å3_per_formula_unit": 9.72, "static_permittivity_tensor": [[8.93, 0, 0], [0, 8.93, 0], [0, 0, 8.93]], "electronic_permittivity_tensor": [[5.9, 0, 0], [0, 5.9, 0], [0, 0, 5.9]], "born_charges_e": [{"site": "Zn", "mean": 2.25}, {"site": "Co", "mean": 2.36, "tensor": [[2.36, 0.68, 0.68], [0.68, 2.36, 0.68], [0.68, 0.68, 2.36]]}, {"site": "O", "mean": -1.74, "tensor": [[-1.74, 0.08, 0.08], [0.08, -1.74, 0.08], [0.08, 0.08, -1.74]]}], "infrared_active_frequencies_cm-1": [203, 396, 581, 678], "permittivity_that_each_adds": [0.81, 0.21, 1.61, 0.39], "other_optical_frequencies_cm-1": [186, 247, 374, 476, 485, 509, 539, 540, 541, 642, 706, 730], "highest_polar_longitudinal_frequency_cm-1": 724}, "measured": ["Measured on ZnCo2O4 (spinel, Fd-3m): highest zone-centre phonon 686.31 cm⁻¹ (A1g, Raman-active modes only, cation-disordered electrodeposited film)."], "ground_state": {"method": "r²SCAN+U", "program": "dft", "energy_above_hull_meV_per_atom": 0, "magnetic_order": "none"}, "notes_on_the_results": {"notes": ["The k-mesh may be coarse for the vibrations. It wasn't refined further, since a small error in their forces would change the static permittivity by under 4%.", "Of the 3.03 that the ions add to the mean permittivity, 1.61 comes from the vibration at 581 cm⁻¹ (kinetic energy 71% O and 29% Co), 0.81 from that at 203 cm⁻¹ (64% Zn, 26% Co and 11% O) and 0.39 from that at 678 cm⁻¹ (83% O and 16% Co). The polar vibrations' mean frequency, weighted by what each adds and taken over inverse squares, is 338 cm⁻¹.", "The lowest optical vibration's kinetic energy is 95% Zn, and the highest one's 100% O.", "The structure's symmetry forbids piezoelectricity.", "The remaining notes are on the crystal's structure and ground state.", "The crystal's relaxation began in space group I4_1/amd with 14 atoms in the primitive cell, and ended within 0.03 Å of the higher symmetry of space group Fd-3m."]}, "run_times": {"this_property": ["r²SCAN+U DFPT Γ-point phonons, permittivity and Born charges with their ground state (14 atoms, 5×5×5 k-mesh, further k-points of its own for the field's response): 44 s on 16 vCPUs (AMD EPYC)."]}}